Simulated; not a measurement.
{"formula": "TiPt9Zn2", "space_group": "P4/mmm", "property": "Bader charges", "method": {"name": "r²SCAN, with Bader's analysis of the density", "program": "our DFT code", "known_error": "In our tests on over 100 crystals, our DFT code's and VASP's mean charges of an element differed by 0.01 e in the median, and by about 0.3 e at most, in perchlorates, where our DFT code's match a calculation with all the electrons."}, "notes": ["Sites are numbered by element in the order of the structure's list, and are given only where an element's atoms differ by 0.05 e or more.", "A Bader charge is not an oxidation state: in a salt it's usually smaller, and in an alloy it also counts how the atoms share the space.", "Our own script averages the atoms' charges, and gives any maximum of the density on a bond between two like atoms of a non-metal or metalloid to those atoms.", "Electrons between the atoms, as in an electride, count as an atom's unless the density has a maximum there.", "The values leave out spin–orbit coupling."], "values": {"mean_charges_e": {"Ti": 1.7, "Pt": -0.36, "Zn": 0.78}, "charges_of_unlike_sites_e": {"Pt1": -0.49, "Pt2": -0.28, "Pt3": -0.29, "Pt4": -0.41}, "mean_basin_volumes_Å3": {"Ti": 8.6, "Pt": 16.6, "Zn": 9.9}}, "structure": {"cell": {"a": 3.905, "c": 11.676}, "sites": [["Ti", "1a", 0, 0, 0], ["Pt", "1c", 0.5, 0.5, 0], ["Pt", "2e", 0, 0.5, 0.5], ["Pt", "2h", 0.5, 0.5, 0.3329], ["Pt", "4i", 0, 0.5, 0.1649], ["Zn", "2g", 0, 0, 0.3374]], "relaxed_in": "r²SCAN", "starting_structure": "a calculated one from the Alexandria database"}, "ground_state": {"method": "r²SCAN", "program": "our DFT code", "energy_above_hull_meV_per_atom": 3, "magnetic_order": "none"}, "run_times": {"this_property": ["Our DFT code, r²SCAN single point with Bader charges (12 atoms, 486 k-points): 47 s on 4 vCPUs (AMD EPYC)."]}}